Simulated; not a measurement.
{"formula": "YPtAu2", "space_group": "I4/mmm", "property": "relaxed structure and formation energy", "method": {"name": "r²SCAN", "program": "our DFT code", "known_error": "On alloys and other crystals with few anions or none in our tests, it missed measured formation enthalpies by 0.05 eV per atom and volumes by 1.5% on average. Its competing phases and elements may have used any of our builds. Put on one zero, their energies agreed within 0.13 meV per atom in nine of ten, but about one magnetic run in fifty ended in another state."}, "notes": ["A learned potential took the relaxation's first steps, and DFT finished it. No distortion of lower symmetry was looked for, except any that an order of spins or orbitals brings, so the crystal may be unstable against one.", "The values with spin–orbit coupling rest on a further run, with no atom moved. All the others leave it out. In our tests on six compounds, our DFT code and VASP differed by 0.01 eV per atom on average in the coupling's effect on the formation energy.", "The hull is built from a list of measured and predicted phases of these elements, in the same method. Most of those were relaxed by a learned potential and then loosely by DFT, which in a few left the potential's cell as it was.", "In our tests the cohesive energies of 22 transition metals missed by 0.4 eV per atom on average, and a compound carries its elements' errors in proportion.", "The states at the Fermi level are averaged over about 0.1 eV.", "The formation energy is relative to hcp Y (ferromagnetic in r²SCAN, unlike the real metal; the moments lower that metal by about 40 meV per Y atom), fcc Pt and fcc Au.", "Our list of phases has no other structure of this formula, so none was compared."], "values": {"formation_energy_eV_per_atom": -0.819, "energy_above_hull_meV_per_atom": 48, "cohesive_energy_eV_per_atom": 4.98, "band_gap_eV": 0.0, "states_at_fermi_level_per_eV_per_atom": 0.35, "unenhanced_sommerfeld_coefficient_mJ_per_K2_per_mol_of_atoms": 0.82, "density_g_per_cm3": 15.0, "volume_Å3_per_atom": 18.76, "magnetic_order": "none", "formation_energy_with_spin_orbit_eV_per_atom": -0.805, "band_gap_with_spin_orbit_eV": 0.0, "states_at_fermi_level_with_spin_orbit_per_eV_per_atom": 0.37, "dimensions_of_bonding": 3, "is_polar": false, "nearest_neighbours_Å": {"Au–Au": 2.91, "Y–Pt": 2.91}, "neighbours": {"Y": "4 Pt at 2.91 Å and 8 Au at 3.03 Å [cuboctahedron]", "Pt": "4 Y at 2.91 Å and 8 Au at 3.03 Å [cuboctahedron]", "Au": "4 Au at 2.91 Å, 4 Y at 3.03 Å and 4 Pt at 3.03 Å [cuboctahedron]"}, "lowest_mixture_of_other_formulas": [{"formula": "YAu3", "space_group": "Pmmn", "share_of_atoms": 0.6, "formation_energy_eV_per_atom": -0.759, "structure_is_from": "the Materials Project"}, {"formula": "Y2Pt5Au", "space_group": "Pbam", "share_of_atoms": 0.4, "formation_energy_eV_per_atom": -1.029, "structure_is_from": "Alexandria"}], "energy_above_that_mixture_meV_per_atom": 48}, "structure": {"cell": {"a": 4.113, "c": 8.874}, "sites": [["Y", "2a", 0, 0, 0], ["Pt", "2b", 0, 0, 0.5], ["Au", "4d", 0, 0.5, 0.25]], "relaxed_in": "r²SCAN", "before_relaxation": {"source": "a calculated one from the Alexandria database", "space_group": "I4/mmm", "cell": {"a": 4.15, "c": 8.937}, "sites": [["Y", "2a", 0, 0, 0], ["Pt", "2b", 0, 0, 0.5], ["Au", "4d", 0, 0.5, 0.25]]}}, "notes_on_the_results": {"notes": ["No lower state came from starting with parallel spins."]}, "run_times": {"relaxation_and_ground_state": ["The learned potential PET-MAD, first guess at the structure, which DFT may not use (4 atoms): 13 s on 4 vCPUs (AMD EPYC).", "Our DFT code, r²SCAN single point, 4 runs (4 atoms): from 5 s (400 k-points, light settings) to 8 s (400 k-points, spin-polarised, light settings) on 4 vCPUs (AMD EPYC), summing to 28 s.", "Our DFT code, r²SCAN relaxation (4 atoms, 512 k-points, 5 steps): 11 s on 4 vCPUs (AMD EPYC).", "Our DFT code, r²SCAN relaxation (4 atoms, 3,200 k-points, 5 steps): 12 s on 16 vCPUs (AMD EPYC).", "Our DFT code, r²SCAN single point with band energies (4 atoms, 600 k-points, bands at 278 k-points): 11 s on 4 vCPUs (AMD EPYC).", "Our DFT code, r²SCAN single point with density of states (4 atoms, 2,025 k-points): 14 s on 4 vCPUs (AMD EPYC).", "Our DFT code, r²SCAN+SOC single point with density of states (4 atoms, 2,025 k-points): 14 s on 16 vCPUs (AMD EPYC).", "Together these used 12 vCPU-minutes."]}}